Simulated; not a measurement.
{"formula": "Sc2CoNi3Si4", "space_group": "P-4m2", "property": "orbital make-up of the electronic states", "method": {"name": "r²SCAN, with Löwdin's projections of the states", "program": "our DFT code", "known_error": "In our tests on 61 crystals, our DFT code and VASP agreed within 0.05 eV on a centre and 1 point on a share nine times in ten, but another choice of orbitals often changes a share by 10 to 60% of itself, and typically moves a centre by 0.1 eV, or by 0.3 for an early metal's d and 0.7 for a metal's p."}, "notes": ["Our DFT code projects the states on free atoms' orbitals, made orthogonal by Löwdin's method, and our own script averages over energy, so counts and shares are approximate.", "A shell's centre is the mean energy of the middle 80% of its filled states, over all its element's atoms, and its marks are the means around their 10% and 90% points. Its count includes its share of the bonds, so a formally empty shell has one too.", "Energies are from the Fermi level, and states are counted down to −12 eV, or −17 for Sc 3d and Si 3p. A shell may have gaps between its marks, so its centre is a mean and needn't be a level. Weight in a distant band can pull a mark far out, and the centre too.", "Densities of states are of both spins, and are converged to about 5%, except beside narrow peaks and in dips. Those at the Fermi level are averaged over about 0.1 eV, so beside a steep edge they take in its tail.", "The rest of the states lies in shells that aren't named, such as most elements' outer s, or in no orbital, as between the atoms. Most metals' empty p shells aren't projected on, so their neighbours' counts and shares take in part of that weight.", "The d shell of Sc is wide enough to take in part of the neighbours' states, so its weight in the filled states and at the Fermi level can be too high.", "The remaining notes are on the crystal's structure and ground state.", "r²SCAN puts the magnetic metals Cr, Fe and Co too low in energy beside many of their compounds, so one that has been made can seem unstable, most of all where that element is among its competing phases.", "r²SCAN can give a metal moments that are too large, or that the real one lacks, and can choose the wrong order."], "structure": {"cell": {"a": 3.781, "c": 9.487}, "sites": [["Sc", "2g", 0, 0.5, 0.2493], ["Co", "1a", 0, 0, 0], ["Ni", "1b", 0.5, 0.5, 0], ["Ni", "2g", 0, 0.5, 0.6322], ["Si", "1c", 0.5, 0.5, 0.5], ["Si", "1d", 0, 0, 0.5], ["Si", "2g", 0, 0.5, 0.8674]], "relaxed_in": "r²SCAN", "starting_structure": "a calculated one from the Alexandria database"}, "values": {"filled_shells": {"Sc 3d": {"electrons_per_atom": 1.9, "centre_eV": -2.33, "lower_mark_eV": -6.7, "upper_mark_eV": -0.3}, "Co 3d": {"electrons_per_atom": 8.0, "centre_eV": -2.11, "lower_mark_eV": -4.0, "upper_mark_eV": -0.8}, "Ni 3d": {"electrons_per_atom": 8.9, "centre_eV": -2.73, "lower_mark_eV": -4.4, "upper_mark_eV": -1.3}, "Si 3p": {"electrons_per_atom": 3.1, "centre_eV": -4.01, "lower_mark_eV": -7.5, "upper_mark_eV": -1.0}}, "states_at_the_fermi_level_per_eV_per_atom": 0.43, "mean_states_per_eV_per_atom_in_ranges_from_the_fermi_level": {"−1.5 to 0 eV": 0.67, "−0.3 to 0 eV": 0.43, "0 to 0.3 eV": 0.44, "0 to 1.5 eV": 0.44}, "shares_at_the_fermi_level_percent": {"Sc 3d": 31, "Si 3p": 23, "Ni 3d": 21, "Co 3d": 15, "the rest": 10}, "states_at_the_fermi_level_per_eV_per_atom_of_its_element": {"Sc 3d": 0.66, "Co 3d": 0.65, "Ni 3d": 0.3, "Si 3p": 0.25}}, "ground_state": {"method": "r²SCAN", "program": "our DFT code", "energy_above_hull_meV_per_atom": 4, "magnetic_order": "antiferromagnetic"}, "notes_on_the_results": {"notes": ["Within 1.5 eV of the Fermi level the density of states, per eV and atom and averaged over about 0.1 eV, is highest (1.11) at the lower end of that range. Within 1.5 eV of the Fermi level it is lowest (0.32) at +0.65 eV."]}, "run_times": {"this_property": ["Our DFT code, r²SCAN single point with density of states (20 atoms, 196 k-points, 1,008-point k-mesh for the density of states, spin-polarised): 78 s on 16 vCPUs (AMD EPYC)."]}}